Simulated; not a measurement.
{"formula": "Y3Sc2Al3O12", "space_group": "Ia-3d", "property": "the gap in a hybrid made for molecules, with unscreened exchange at long range", "method": {"name": "a long-range corrected hybrid, starting from the crystal as relaxed in r²SCAN", "program": "dft", "settings": {"hybrid": "LC-wPBE"}, "run_in": "LC-ωPBE", "as_run": ["The DFT code calculated the crystal as relaxed in r²SCAN, with no atom moved, in LC-ωPBE, which has no exact exchange at short range and 100% at long range, on PBE."], "in_general": "CAM-B3LYP (Yanai et al., 2004) and LC-ωPBE (Vydrov and Scuseria, 2006) lack a crystal's screening. Spin–orbit coupling and zero-point motion are left out. Allowing for those, in our tests CAM-B3LYP's gaps were 1 to 3 eV too wide in semiconductors and main-group oxides, and LC-ωPBE's 4 to 5, reaching 5 and 7 with partly filled d shells. CAM-B3LYP was within about 1 eV in alkali halides and alkaline-earth fluorides. The DFT code gives the levels and the moments. Our own scripts find the band edges, taking levels between the k-mesh's points from a like hybrid of shorter range."}, "notes": ["The DFT code calculated the crystal as relaxed in r²SCAN, with no atom moved, in LC-ωPBE, which has no exact exchange at short range and 100% at long range, on PBE."], "values": {"band_gap_by_LC-ωPBE_in_eV": 11.74}, "structure": {"cell": {"a": 12.333}, "sites": [["Y", "24c", 0.125, 0, 0.25], ["Sc", "16a", 0, 0, 0], ["Al", "24d", 0.375, 0, 0.25], ["O", "96h", 0.0315, 0.0568, 0.6568]], "relaxed_in": "r²SCAN", "starting_structure": "a calculated one from the Materials Project"}, "notes_on_the_results": {"notes": ["Band gap (LC-ωPBE): 11.74 eV, direct, at Γ. r²SCAN's own gap is 4.96 eV, and direct."]}, "run_times": {"this_calculation": ["LC-ωPBE single point (80 atoms, 2×2×2 k-mesh): 2.0 min on 32 vCPUs (AMD EPYC).", "The DFT code, double-range-separated hybrid single point with band energies (80 atoms, 2×2×2 k-mesh, bands at 1 k-point): 2.0 min on 32 vCPUs (AMD EPYC).", "Together these used 2.1 vCPU-hours."]}}